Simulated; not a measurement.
{"material": "amorphous Co₇₉Hf₁₅Mo₆", "nominal_atomic_percent": {"Co": 79.0, "Hf": 15.0, "Mo": 6.0}, "how_its_cells_were_made": "The learned potential PET-OMat-S 1.0 cooled 4 melts of about 100 atoms (starting temperature 1800 to 2100 K) at 14 to 17 K/ps, with its pressure corrected to DFT's, to 45% of their starting temperature, and then to 300 K in a few ps. VASP, in r²SCAN at one k-point, with collinear spin from a ferromagnetic start, then relaxed each glass's atoms and volume at 0 K. So fast a quench leaves more disorder than a real glass has, and the composition may really crystallise or unmix.", "cell": "Number 2 of 4. One cell's values scatter about the glass's.", "atoms_in_the_cell": {"Co": 80, "Hf": 15, "Mo": 6}, "structure": {"method": "A learned potential's quench, relaxed in r²SCAN by VASP.", "cubic_cell_side_angstrom": 10.834, "positions_angstrom": {"Co": [[6.83, 9.14, 9.6], [0.49, 3.98, 9.09], [3.24, 8.4, 8.77], [8.88, 6.21, 0.68], [6.79, 3.33, 8.85], [1.48, 10.73, 2.99], [3.32, 6.5, 6.85], [6.77, 1.43, 6.87], [0.38, 5.06, 3.92], [6.39, 5.89, 5.75], [5.53, 10.65, 3.39], [2.33, 2.64, 9.9], [8.9, 7.83, 2.37], [6.23, 8.94, 5.21], [7.71, 5.44, 7.88], [3.49, 9.41, 4.03], [8.86, 2.26, 10.57], [6.2, 10.48, 0.92], [10.12, 5.7, 7.86], [4.51, 3.84, 9.98], [0.95, 10.15, 0.73], [0.23, 1.34, 10.2], [4.61, 7.22, 4.88], [4.36, 1.39, 10.62], [8.17, 7.28, 6.38], [6.79, 3.72, 6.52], [4.52, 4.49, 5.82], [3.45, 1.09, 3.58], [7.68, 9.74, 2.9], [5.75, 8.34, 2.72], [7.28, 8.17, 0.78], [3.67, 7.49, 2.42], [0.65, 9.15, 4.7], [8.24, 2.51, 5.06], [7.31, 0.23, 4.89], [10.21, 9.65, 2.62], [3.94, 8.91, 6.29], [2.28, 7.34, 4.49], [7.43, 7.15, 4.1], [4.96, 7.97, 0.16], [0.79, 6.38, 5.99], [2.52, 5.02, 4.99], [4.5, 0.28, 5.63], [6.83, 6.16, 2.04], [2.83, 2.7, 5.74], [5.27, 4.97, 7.94], [0.23, 6.35, 1.83], [2.42, 0.27, 9.84], [9.56, 3.24, 3.34], [9.1, 0.85, 6.41], [10.46, 1.23, 1.76], [5.42, 10.26, 7.59], [6.35, 2.64, 0.22], [1.52, 6.5, 8.38], [9.0, 9.19, 4.84], [10.26, 7.24, 4.18], [2.06, 1.41, 1.15], [10.73, 2.6, 5.59], [8.95, 4.65, 9.8], [7.25, 4.35, 3.77], [4.42, 5.71, 1.04], [9.09, 5.51, 2.88], [10.46, 8.22, 0.52], [8.0, 4.03, 1.32], [5.7, 3.91, 1.99], [0.02, 10.34, 6.72], [0.01, 6.2, 10.17], [3.79, 3.59, 3.49], [9.56, 0.37, 8.77], [1.38, 8.35, 2.5], [0.94, 4.23, 6.72], [4.6, 10.07, 9.68], [1.76, 8.49, 6.67], [3.4, 3.28, 1.2], [4.98, 1.64, 1.99], [2.8, 10.47, 7.66], [5.07, 5.53, 3.55], [3.95, 6.26, 9.38], [2.87, 4.29, 8.01], [10.26, 8.01, 6.83]], "Hf": [[4.31, 2.0, 7.83], [6.94, 0.82, 9.36], [9.01, 10.25, 0.31], [9.15, 5.03, 5.54], [0.61, 9.26, 9.03], [5.61, 2.36, 4.66], [5.73, 7.59, 7.84], [10.71, 3.82, 0.96], [9.23, 2.87, 7.9], [8.0, 9.67, 7.26], [3.62, 10.0, 1.41], [1.35, 2.65, 3.46], [7.77, 1.55, 2.34], [6.47, 5.64, 10.32], [8.8, 7.53, 9.23]], "Mo": [[2.23, 5.07, 10.59], [1.88, 0.45, 5.48], [2.36, 5.39, 2.42], [2.24, 7.57, 0.24], [10.1, 0.64, 4.18], [1.21, 1.77, 7.78]]}}, "density": {"method": "The volume that VASP's r²SCAN gave after the learned potential's quench.", "known_error": "Against 31 measured amorphous metals it was 3% high on average, and its root-mean-square error in a change was 9%.", "g_per_cm3": 10.4}}